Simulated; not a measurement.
{"formula": "C9H6N2O5", "space_group": "P-1", "property": "band gap", "method": {"name": "HSE06, without phonons or spin–orbit coupling, but for the values that name the coupling", "program": "dft", "known_error": ""}, "notes": ["Coordinates of k are in the reciprocal axes of the conventional cell."], "values": {"band_gap_eV": 2.92, "gap_type": "indirect", "valence_top_at": "zone-boundary point k = (0.5, 0.5, −0.5)", "conduction_bottom_at": "zone-boundary point k = (0.5, −0.5, 0)", "least_direct_gap_eV": 2.98, "least_direct_gap_at": "zone-boundary point k = (0.5, −0.5, 0)", "band_gap_with_spin_orbit_eV": 2.92}, "structure": {"cell": {"a": 5.192, "b": 8.554, "c": 10.281, "alpha": 109.78, "beta": 96.86, "gamma": 92.13}, "sites": [["C", "2i", 0.0214, 0.4223, 0.1824], ["C", "2i", 0.0218, 0.5517, 0.3147], ["C", "2i", 0.1038, 0.8138, 0.0019], ["C", "2i", 0.1076, 0.2718, 0.9736], ["C", "2i", 0.1582, 0.7176, 0.8696], ["C", "2i", 0.2019, 0.4737, 0.606], ["C", "2i", 0.2448, 0.2345, 0.8521], ["C", "2i", 0.2915, 0.0433, 0.6323], ["C", "2i", 0.3622, 0.7419, 0.7912], ["H", "2i", 0.2052, 0.9296, 0.0716], ["H", "2i", 0.2139, 0.9165, 0.5711], ["H", "2i", 0.2467, 0.1277, 0.5752], ["H", "2i", 0.3302, 0.5009, 0.0957], ["H", "2i", 0.5009, 0.0504, 0.6633], ["H", "2i", 0.5121, 0.6288, 0.6073], ["O", "2i", 0.1615, 0.0892, 0.7556], ["O", "2i", 0.176, 0.6741, 0.3666], ["O", "2i", 0.2216, 0.3691, 0.4928], ["O", "2i", 0.4149, 0.3307, 0.8415], ["O", "2i", 0.475, 0.1401, 0.1707], ["N", "2i", 0.1809, 0.414, 0.0858], ["N", "2i", 0.3672, 0.6141, 0.6636]], "relaxed_in": "r²SCAN+rVV10", "starting_structure": "a measured one from the Crystallography Open Database"}, "ground_state": {"method": "r²SCAN+rVV10", "program": "dft", "energy_above_hull_meV_per_atom": 219, "band_gap_eV": 2.16, "magnetic_order": "none"}, "notes_on_the_results": {"notes": ["Spin–orbit coupling doesn't change the gap in r²SCAN on this structure, and so is taken not to change HSE06's.", "The remaining notes are on the crystal's structure and ground state.", "Its volume ends 7% smaller than in the measured structure from which it began. The calculation leaves out thermal and zero-point expansion."]}, "run_times": {"this_property": ["HSE06 single point with band energies (44 atoms, 30 k-points, bands at 7 k-points): 26 s on 32 vCPUs (Intel Xeon).", "r²SCAN single point, 2 runs (44 atoms): 4 s (30 k-points) and 9 s (96 k-points) on 16 vCPUs (AMD EPYC).", "r²SCAN single point with band energies, 2 runs (44 atoms, 30 k-points): 9 s (bands at 52 k-points) and 18 s (bands at 102 k-points) on 16 vCPUs.", "r²SCAN+SOC single point with band energies (44 atoms, 30 k-points, with a search for the band edges over many further k-points): 53 s on 16 vCPUs (AMD EPYC).", "Together these used 39 vCPU-minutes.", "Of these, the runs added for a study of the band edges with spin–orbit coupling (methods run: r²SCAN, r²SCAN+SOC) used 25 vCPU-minutes.", "A calculation may also rest on runs that weren't added for it."]}}